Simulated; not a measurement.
{"formula": "La4PtAsS2", "space_group": "P2/m", "property": "Bader charges", "method": {"name": "r²SCAN+rVV10, with Bader's analysis of the density", "program": "our DFT code", "known_error": "In our tests on over 100 crystals, our DFT code's and VASP's mean charges of an element differed by 0.01 e in the median, and by about 0.3 e at most, in perchlorates, where our DFT code's match a calculation with all the electrons."}, "notes": ["A Bader charge is not an oxidation state: in a salt it's usually smaller, and in an alloy it also counts how the atoms share the space.", "Our own script averages the atoms' charges, and gives any maximum of the density on a bond between two like atoms of a non-metal or metalloid to those atoms.", "Electrons between the atoms, as in an electride, count as an atom's unless the density has a maximum there.", "The values leave out spin–orbit coupling."], "values": {"mean_charges_e": {"La": 1.62, "Pt": -1.75, "As": -1.75, "S": -1.49}, "mean_basin_volumes_Å3": {"La": 22.5, "Pt": 34.1, "As": 33.7, "S": 29.1}}, "structure": {"cell": {"a": 7.37, "b": 4.204, "c": 7.384, "beta": 109.36}, "sites": [["La", "2m", 0.2556, 0, 0.7506], ["La", "2n", 0.2482, 0.5, 0.2456], ["Pt", "1a", 0, 0, 0], ["As", "1f", 0, 0.5, 0.5], ["S", "1e", 0.5, 0.5, 0], ["S", "1g", 0.5, 0, 0.5]], "relaxed_in": "r²SCAN+rVV10", "starting_structure": "a calculated one from the Alexandria database"}, "ground_state": {"method": "r²SCAN+rVV10", "program": "our DFT code", "energy_above_hull_meV_per_atom": 81, "magnetic_order": "none"}, "run_times": {"this_property": ["Our DFT code, r²SCAN+rVV10 single point with Bader charges (8 atoms, 384 k-points): 16 s on 16 vCPUs (AMD EPYC)."]}}